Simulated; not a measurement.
{"formula": "Ti2Rh2BiSb", "space_group": "Pm", "property": "band gap", "method": {"name": "HSE06, without phonons or spin–orbit coupling, but for the values that name the coupling", "program": "dft", "known_error": "In our tests on 13 compounds of Ru, Rh or Os without moments, to which it gave under 2.3 eV, HSE06's gap was always wider than the measured one, by 0.35 eV on average."}, "notes": ["The change that spin–orbit coupling makes to the gap is from HSE06 made self-consistent with it.", "Coordinates of k are in the reciprocal axes of the conventional cell."], "caution": "The crystal's structure or ground state is in some doubt; see the notes after the results.", "structure": {"cell": {"a": 10.682, "b": 4.357, "c": 10.698, "beta": 109.5}, "sites": [["Ti", "1a", 0, 0, 0], ["Ti", "1a", 0.2458, 0, 0.7508], ["Ti", "1a", 0.4971, 0, 0.5032], ["Ti", "1a", 0.7474, 0, 0.2573], ["Ti", "1b", 0.1227, 0.5, 0.383], ["Ti", "1b", 0.3723, 0.5, 0.1274], ["Ti", "1b", 0.6205, 0.5, 0.8758], ["Ti", "1b", 0.8745, 0.5, 0.6264], ["Rh", "1a", 0.0021, 0, 0.7515], ["Rh", "1a", 0.2455, 0, 0.5073], ["Rh", "1a", 0.5026, 0, 0.2581], ["Rh", "1a", 0.747, 0, 0.002], ["Rh", "1b", 0.1241, 0.5, 0.1217], ["Rh", "1b", 0.368, 0.5, 0.8728], ["Rh", "1b", 0.6168, 0.5, 0.623], ["Rh", "1b", 0.8732, 0.5, 0.3848], ["Bi", "1a", 0.2477, 0, 0.2547], ["Bi", "1a", 0.4964, 0, 0.0033], ["Bi", "1a", 0.7483, 0, 0.7514], ["Bi", "1b", 0.8741, 0.5, 0.1305], ["Sb", "1a", 0.9971, 0, 0.5032], ["Sb", "1b", 0.1224, 0.5, 0.8755], ["Sb", "1b", 0.3715, 0.5, 0.6273], ["Sb", "1b", 0.6227, 0.5, 0.3788]], "relaxed_in": "r²SCAN", "starting_structure": "a calculated one from the Open Quantum Materials Database"}, "values": {"band_gap_eV": 1.35, "gap_type": "direct", "valence_top_at": "Γ", "conduction_bottom_at": "Γ", "least_direct_gap_eV": 1.35, "band_gap_with_spin_orbit_eV": 1.28, "least_direct_gap_with_spin_orbit_eV": 1.28}, "ground_state": {"method": "r²SCAN", "program": "dft", "energy_above_hull_meV_per_atom": 1, "band_gap_eV": 0.91, "band_gap_with_spin_orbit_eV": 0.86, "magnetic_order": "none"}, "notes_on_the_results": {"notes": ["The conduction bands are as low at the zone-boundary point k = (0, 0.5, 0), to within 0.01 eV.", "The coupling changes the ground state's gap by at most a third, and on average narrows its direct gaps by under a third of the least one, so the bands are taken not to be inverted by it.", "The remaining notes are on the crystal's structure and ground state.", "The ground state's band edges weren't searched for again with spin–orbit coupling, so its gap with that may be too wide."]}, "run_times": {"this_property": ["HSE06 single point with band energies, 2 runs (24 atoms, bands at 4 k-points): 36 s (20 k-points) and 80 s (48 k-points) on 32 vCPUs (AMD EPYC).", "HSE06 single point with band energies (24 atoms, 12 k-points, bands at 6 k-points): 40 s on 16 vCPUs (AMD EPYC).", "HSE06+SOC single point with band energies (24 atoms, 20 k-points, bands at 1 k-point): 6.9 min on 32 vCPUs (AMD EPYC).", "Together these used 4.9 vCPU-hours."]}}